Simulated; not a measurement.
{"formula": "CuMoF6", "space_group": "P-1", "property": "electric field gradients and quadrupole couplings", "method": {"name": "r²SCAN+U (U = 2.7 eV on Mo)", "program": "dft", "known_error": "In our tests on 74 crystals, none a known magnet or with a U, 83 quadrupole couplings lay typically 10% from the measured ones, but small ones can be far off, and in four salts with nearly degenerate d orbitals Fe's Mössbauer splittings were mostly 1.6 to 3 times too large."}, "notes": ["The gradients are for atoms at rest. Vzz is the tensor's principal value of largest size. A coupling is the size of eQVzz/h, for the isotope's tabulated quadrupole moment Q (Stone, IAEA, INDC(NDS)-0833, 2021). A site's number counts its element's sites in the structure's order.", "The gradients are those of the magnetic state, whose order, uneven filling of the orbitals or slight distortion can give a site a gradient or an asymmetry that the structure's symmetry forbids. Where it makes a site's atoms differ, the largest is given. An NQR line leaves out the hyperfine field of that order, which would split it.", "The remaining notes are on the crystal's structure and ground state.", "The gap in r²SCAN+U may be too narrow, but a U on Mo or W can also open a gap in a crystal that is really a metal.", "r²SCAN+U can choose the wrong magnetic order, or give one to a crystal that really has none."], "caution": "Some of these results are doubtful; see the notes after them.", "structure": {"cell": {"a": 4.938, "b": 5.077, "c": 5.443, "alpha": 62.46, "beta": 88.78, "gamma": 61.71}, "sites": [["Cu", "1a", 0, 0, 0], ["Mo", "1f", 0.5, 0, 0.5], ["F", "2i", 0.1234, 0.1226, 0.2601], ["F", "2i", 0.2404, 0.1438, 0.7559], ["F", "2i", 0.4114, 0.4668, 0.2615]], "relaxed_in": "r²SCAN+U (U = 2.7 eV on Mo)", "starting_structure": "a calculated one from the Materials Project"}, "values": {"sites": {"Cu": {"Vzz_1e21_V_per_m2": -20.4, "asymmetry": 0.92, "Vzz_axis": "at 87° to its shortest bond (to F)", "isotope": "63Cu", "quadrupole_coupling_size_MHz": 109, "highest_NQR_line_MHz": 61.4}, "Mo": {"Vzz_1e21_V_per_m2": -10.8, "asymmetry": 0.78, "isotope": "95Mo", "quadrupole_coupling_size_MHz": 5.76, "highest_NQR_line_MHz": 1.58}, "F1": {"Vzz_1e21_V_per_m2": 10.7, "asymmetry": 0.29}, "F2": {"Vzz_1e21_V_per_m2": 12.9, "asymmetry": 0.42}, "F3": {"Vzz_1e21_V_per_m2": 8.67, "asymmetry": 0.83}}}, "ground_state": {"method": "r²SCAN+U", "program": "dft", "energy_above_hull_meV_per_atom": 0, "magnetic_order": "ferrimagnetic"}, "notes_on_the_results": {"notes": ["By Löwdin's projections, Cu's d orbitals hold 9.18 electrons, and dxy + dx²−y² − (dxz + dyz)/2 − dz² is −0.64, with z along the axis of Vzz. These counts move charge from anions to cations, so they compare only between sites with like neighbours, and to about 0.03 electron. A positive imbalance makes Vzz more positive, but uneven p orbitals, which aren't counted, often outweigh it.", "Where the asymmetry is near 1, Vzz's sign and axis say little.", "The remaining notes are on the crystal's structure and ground state.", "The electrons with a U may settle in several states, and this is the lowest that a search found in this cell."]}, "run_times": {"this_property": ["r²SCAN+U single point with electric field gradients (8 atoms, 384 k-points, spin-polarised): 15 s on 16 vCPUs (AMD EPYC).", "r²SCAN+U single point (8 atoms, 384 k-points, spin-polarised): 32 s on 16 vCPUs (AMD EPYC).", "Together these used 13 vCPU-minutes."]}}